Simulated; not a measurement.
{"formula": "LiFeVSe3", "space_group": "P2_1/m", "property": "orbital make-up of the electronic states", "method": {"name": "r²SCAN, with Löwdin's projections of the states", "program": "our DFT code", "known_error": "In our tests on 61 crystals, our DFT code and VASP agreed within 0.05 eV on a centre and 1 point on a share nine times in ten, but another choice of orbitals often changes a share by 10 to 60% of itself, and typically moves a centre by 0.1 eV, or by 0.3 for an early metal's d and 0.7 for a metal's p."}, "notes": ["Our DFT code projects the states on free atoms' orbitals, made orthogonal by Löwdin's method, and our own script averages over energy, so counts and shares are approximate.", "A shell's centre is the mean energy of the middle 80% of its filled states, over all its element's atoms, and its marks are the means around their 10% and 90% points. Its count includes its share of the bonds, so a formally empty shell has one too.", "Energies are from the Fermi level, and states are counted down to −12 eV, or −17 for V 3d and Se 4p. A shell may have gaps between its marks, so its centre is a mean and needn't be a level. Weight in a distant band can pull a mark far out, and the centre too.", "Densities of states are of both spins, and are converged to about 5%, except beside narrow peaks and in dips. Those at the Fermi level are averaged over about 0.1 eV, so beside a steep edge they take in its tail.", "The rest of the states lies in shells that aren't named, such as most elements' outer s, or in no orbital, as between the atoms. Most metals' empty p shells aren't projected on, so their neighbours' counts and shares take in part of that weight.", "These states are calculated without spin–orbit coupling, which would split Se 4p.", "The remaining notes are on the crystal's structure and ground state.", "r²SCAN can give a metal moments that are too large, or that the real one lacks, and can choose the wrong order."], "caution": "The crystal's structure or ground state is in some doubt; see the notes after the results.", "structure": {"cell": {"a": 7.378, "b": 3.6, "c": 9.057, "beta": 105.68}, "sites": [["Li", "2e", 0.262, 0.25, 0.245], ["Fe", "2e", 0.4171, 0.25, 0.9037], ["V", "2e", 0.8174, 0.25, 0.3331], ["Se", "2e", 0.4187, 0.25, 0.6445], ["Se", "2e", 0.7718, 0.25, 0.0345], ["Se", "2e", 0.926, 0.25, 0.6334]], "relaxed_in": "r²SCAN", "starting_structure": "a calculated one from the Open Quantum Materials Database"}, "values": {"filled_shells": {"Fe 3d": {"electrons_per_atom": 6.5, "centre_eV": -3.22, "lower_mark_eV": -5.1, "upper_mark_eV": -0.8}, "V 3d": {"electrons_per_atom": 3.7, "centre_eV": -1.9, "lower_mark_eV": -4.8, "upper_mark_eV": -0.5}, "Se 4p": {"electrons_per_atom": 4.7, "centre_eV": -3.22, "lower_mark_eV": -5.2, "upper_mark_eV": -1.1}}, "states_at_the_fermi_level_per_eV_per_atom": 0.12, "mean_states_per_eV_per_atom_in_ranges_from_the_fermi_level": {"−1.5 to 0 eV": 0.61, "−0.3 to 0 eV": 0.28, "0 to 0.3 eV": 0.19, "0 to 1.5 eV": 0.35}, "shares_at_the_fermi_level_percent": {"V 3d": 37, "Se 4p": 35, "Fe 3d": 24, "the rest": 3}, "states_at_the_fermi_level_per_eV_per_atom_of_its_element": {"Fe 3d": 0.18, "V 3d": 0.27, "Se 4p": 0.085}}, "ground_state": {"method": "r²SCAN", "program": "our DFT code", "energy_above_hull_meV_per_atom": 48, "magnetic_order": "antiferromagnetic", "kind_of_order_is_decided_in_this_method": false}, "notes_on_the_results": {"notes": ["Within 1.5 eV of the Fermi level the density of states, per eV and atom and averaged over about 0.1 eV, is highest (0.84) at −1.20 eV. Within 1.5 eV of the Fermi level it is lowest (0.10) at +0.05 eV.", "The remaining notes are on the crystal's structure and ground state.", "The magnetic order is undecided, since the lowest states are too close to rank with confidence.", "The ground state's bands, in r²SCAN, touch or overlap only slightly, and that functional can close a real gap."]}, "run_times": {"this_property": ["Our DFT code, r²SCAN single point with density of states (24 atoms, 120 k-points, 630-point k-mesh for the density of states, spin-polarised): 8.3 min on 16 vCPUs (Intel Xeon)."]}}